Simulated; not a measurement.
{"reaction": "WF6(NH2Me) → WF6 + MeNH2", "what": "Loss of NH2Me from hexafluoro(methylamine)tungsten as a neutral molecule, in the gas", "ligands": {"NH2Me": "methylamine"}, "about": "Each species is calculated as one uncharged molecule in vacuum, in its lowest form found, whatever its form in a real solid, liquid or vapour. Molecules are chosen to fill series, and some have never been made.", "series": ["Loss of L from WF6L as a neutral molecule, in the gas"], "method": {"program": "The DFT code, in Gaussian basis sets, with all electrons and scalar relativity (X2C).", "structures": "Shapes, conformers and spins were searched with the learned potential OrbMol-v2. The lowest few of each spin were then relaxed in PBE0-D3(BJ), which also gave the harmonic vibrations. That used x2c-TZVPPall on C and H, and the energies' basis on other atoms.", "energies": "Single points on those structures, each with a search for lower electronic states, in x2c-TZVPPall (quadruple zeta from K on) with added diffuse functions, and with no counterpoise correction. Open shells are unrestricted, and so is a singlet where that lowers it. Each species has the spin that is lowest in ωB97M-V, which is the main method. ωB97M(2) is a double hybrid.", "CCSD(T)": "On restricted Hartree–Fock orbitals, in x2c-TZVPPall, plus MP2's change on going to x2c-QZVPPall with added diffuse functions. Hf to Hg instead have cc-pwCVTZ-PP and cc-pwCVQZ-PP, with core potentials. The valence is correlated, with any shells just under it, and the rest is frozen. It isn't extrapolated to a complete basis.", "thermal_terms": "An ideal gas at 1 bar, of rigid rotors with PBE0-D3(BJ)'s unscaled harmonic vibrations. The entropy of modes under about 100 cm⁻¹ is damped by Grimme's formula. Only one conformer counts, so entropies and free energies of floppy molecules are rough. All the methods share these terms, and the spin–orbit shift.", "charges_and_bond_orders": "Intrinsic charges and spin populations come from the DFT code's own form of intrinsic atomic orbitals, and bond orders are Wiberg–Mayer indices in similar orbitals.", "spin_orbit_coupling": "Its shift is that of self-consistent two-component PBE0, in a triple-zeta basis with spin–orbit core potentials on heavy atoms. A light degenerate radical has its first-order lowering instead, and a free F, Cl or Br atom has its hydride's shift plus that lowering (an atom's from the DFT code's built-in PBE atom)."}, "check_against_measurements": "On 25 measured binding enthalpies of neutral ligands (mostly CO on transition metals, and amines and ethers on group 13), ωB97M-V is off by a mean of 13 kJ/mol (12%), and misses the marks that were set beforehand. Its changes between like molecules are 52% off, and 23 of the 27 clear ones have the right sign. The other methods' mean errors are PBE0-D3(BJ) 14% (a miss), r²SCAN-D4 17% (a miss), ωB97M(2) 27% (a miss), CCSD(T) 9.9% on 18. CCSD(T)'s leaves out 2 cases with a free Cu atom or opposed spins, withheld by a rule made after this check showed that such values can be far off.", "check_of_the_search": "Of 139 random reactions that were searched again, with 2.5 times the effort and other random starts, 0 of 263 species and 2 of 32 saddles came out over 4 kJ/mol lower. The largest fall in a barrier was 41 kJ/mol (13%). The reaction enthalpies moved by a mean of 0.1 kJ/mol (0.04%). That leaves out 1 whose repeat hadn't ended.", "products_less_reactants": {"enthalpy_at_298_K_kJ_per_mol": {"ωB97M-V": 64.0, "PBE0-D3(BJ)": 60.6, "r²SCAN-D4": 64.8, "ωB97M(2)": 63.5, "CCSD(T)": 58.1}, "agreement": "The 5 values agree on its sign. They span 7 kJ/mol, or 10% of ωB97M-V's.", "its_parts_kJ_per_mol": {"ωB97M-V electronic energy": 74.6, "spin–orbit shift": 0.4, "PBE0-D3(BJ) zero-point energy": -14.8, "heating to 298 K": 3.7}, "PBE0-D3(BJ)_entropy_at_298_K_J_per_mol_K": 158, "ωB97M-V_Gibbs_energy_at_1_bar_kJ_per_mol": {"298 K": 17, "500 K": -16, "700 K": -48}, "D3(BJ)_dispersion's_part_of_PBE0's_value_kJ_per_mol": 11.5}, "the_broken_bond_in_PBE0-D3(BJ)": {"ligand": "NH2Me", "distances_Å": {"W–N": 2.284}, "bond_order": 0.45, "relaxed_force_constant_N_per_m": 124, "ligand's_intrinsic_charge_e": 0.3, "ligand's_Bader_charge_e": 0.24, "electronic_energy_to_part_the_unrelaxed_fragments_kJ_per_mol": 179, "their_relaxation_afterwards_kJ_per_mol": {"the rest": -105, "the ligand": -2}}, "ceilings_on_the_rate": {"method": "A rough ceiling, as no path was searched: the equilibrium constant, times the rate at which the two products would rejoin if every collision of hard spheres 5 Å across did so, and at most kT/h. A barrier to rejoining, a change of spin or the need to line up makes the real rate lower, perhaps by powers of ten. It's the forward rate alone, in the high-pressure limit, so a small molecule at a reactor's pressure can be far slower, and a surface far faster. The rates aren't checked against measurements, and an error of 10 kJ/mol changes one 8-fold at 300 °C. The methods share their entropies, whose error can be tenfold too, and isn't in the spread.", "200 °C": {"log10_of_the_rate_per_s": {"ωB97M-V": 11.1, "PBE0-D3(BJ)": 11.5, "r²SCAN-D4": 11.1, "ωB97M(2)": 11.2, "CCSD(T)": 11.8}, "spread_across_methods_in_powers_of_ten": 0.7, "in_ωB97M-V": {"set_by": "the products' parting", "ΔH_kJ_per_mol": 63, "log10_of_the_prefactor_of_exp(−ΔH/RT)_per_s": 18.0}}, "300 °C": {"log10_of_the_rate_per_s": {"ωB97M-V": 12.3, "PBE0-D3(BJ)": 12.7, "r²SCAN-D4": 12.3, "ωB97M(2)": 12.4, "CCSD(T)": 12.9}, "spread_across_methods_in_powers_of_ten": 0.6, "in_ωB97M-V": {"set_by": "the products' parting", "ΔH_kJ_per_mol": 61, "log10_of_the_prefactor_of_exp(−ΔH/RT)_per_s": 18.0}}, "400 °C": {"log10_of_the_rate_per_s": {"ωB97M-V": 13.1, "PBE0-D3(BJ)": 13.1, "r²SCAN-D4": 13.1, "ωB97M(2)": 13.1, "CCSD(T)": 13.1}, "spread_across_methods_in_powers_of_ten": 0.0, "at the cap that kT/h sets": ["ωB97M-V", "PBE0-D3(BJ)", "ωB97M(2)", "CCSD(T)"]}}, "species": [{"species": "WF6(NH2Me)", "name": "hexafluoro(methylamine)tungsten", "formula": "CH5F6NW", "spin": "singlet", "starts_relaxed": {"by the learned potential": 40, "by DFT, until clearly higher": 2}, "in_PBE0-D3(BJ)": {"bonds_to_the_centre": [{"ligand": "F", "count": 3, "distances_Å": {"W–F": 1.87}, "bond_order": 0.74, "relaxed_force_constant_N_per_m": 364, "ligand's_intrinsic_charge_e": -0.47}, {"ligand": "F", "count": 3, "distances_Å": {"W–F": 1.85}, "bond_order": 0.79, "relaxed_force_constant_N_per_m": 428, "ligand's_intrinsic_charge_e": -0.43}, {"ligand": "NH2Me", "count": 1, "distances_Å": {"W–N": 2.284}, "bond_order": 0.45, "relaxed_force_constant_N_per_m": 124, "ligand's_intrinsic_charge_e": 0.3}], "angles_degrees": {"F–W–F": [77, 79, 80, 91, 92, 126, 127, 129, 130, 147, 149], "F–W–N": [72, 73, 74, 77, 139, 144]}, "centre's_charge_e": {"intrinsic": 2.43, "Bader": 3.48}, "dipole_moment_D": 5.76, "highest_filled_level_eV": -10.14, "orbital_gap_eV": 6.79, "zero_point_energy_kJ_per_mol": 221.4, "entropy_at_298_K_J_per_mol_K": 436, "strongest_harmonic_infrared_bands_[cm⁻¹,km/mol]": [[651, 175], [664, 162], [674, 197], [715, 101], [1084, 70]], "atoms_Å": "W 0.000 0.000 0.000; F 0.455 0.402 -1.768; F 0.398 -1.685 -0.652; F 1.799 -0.138 0.491; F -1.448 1.069 -0.464; F -0.097 0.603 1.770; F -1.390 -1.037 0.646; C 0.159 3.227 -0.580; N 0.893 2.102 0.006; H -0.108 2.980 -1.605; H 0.770 4.131 -0.570; H -0.753 3.397 -0.015; H 1.776 1.973 -0.474; H 1.109 2.277 0.981"}}, {"species": "WF6", "name": "tungsten hexafluoride", "formula": "F6W", "spin": "singlet", "starts_relaxed": {"by the learned potential": 16, "by DFT, until clearly higher": 3}, "in_PBE0-D3(BJ)": {"bonds_to_the_centre": [{"ligand": "F", "count": 6, "distances_Å": {"W–F": 1.831}, "bond_order": 0.82, "relaxed_force_constant_N_per_m": 517, "ligand's_intrinsic_charge_e": -0.41}], "angles_degrees": {"F–W–F": [90, 180]}, "centre's_charge_e": {"intrinsic": 2.49, "Bader": 3.57}, "dipole_moment_D": 0.0, "highest_filled_level_eV": -12.77, "orbital_gap_eV": 8.29, "zero_point_energy_kJ_per_mol": 38.1, "entropy_at_298_K_J_per_mol_K": 353, "strongest_harmonic_infrared_bands_[cm⁻¹,km/mol]": [[246, 103], [716, 837]], "atoms_Å": "W 0.000 0.000 0.000; F -1.248 -1.282 -0.390; F 1.213 -0.853 -1.074; F 1.245 1.285 0.390; F -1.214 0.851 1.075; F 0.573 -0.989 1.431; F -0.570 0.990 -1.431"}}, {"species": "MeNH2", "name": "methylamine", "formula": "CH5N", "smiles": "CN", "spin": "singlet"}], "run_times": ["search over shapes, conformers and spins, with the learned potential OrbMol-v2, 3 runs (7 to 14 atoms): 12 to 132 s each on 4 vCPUs (AMD EPYC, Intel Xeon).", "PBE0-D3(BJ) relaxations and vibrations, in the DFT code (14 atoms): 624 s on 8 vCPUs (AMD EPYC).", "single points in four functionals, with PBE0's charges and bond orders, in the DFT code (14 atoms): 143 s on 8 vCPUs (AMD EPYC).", "PBE0-D3(BJ) relaxations and vibrations, in the DFT code, 2 runs (7 atoms): 18 to 402 s each on 4 vCPUs (AMD EPYC).", "single points in four functionals, with PBE0's charges and bond orders, in the DFT code, 2 runs (7 atoms): 11 to 54 s each on 4 vCPUs (AMD EPYC).", "PBE0 single points without and with spin–orbit coupling, in the DFT code (14 atoms): 15 s on 8 vCPUs (AMD EPYC).", "CCSD(T) in a triple-zeta basis, and MP2 in a quadruple-zeta one, in the DFT code, 2 runs (7 to 14 atoms): 54 to 633 s each on 16 vCPUs (AMD EPYC).", "PBE0 single points without and with spin–orbit coupling, in the DFT code, 2 runs (7 atoms): 3 to 6 s each on 4 vCPUs (AMD EPYC).", "CCSD(T) in a triple-zeta basis, and MP2 in a quadruple-zeta one, in the DFT code (7 atoms): 5 s on 4 vCPUs (AMD EPYC).", "PBE0-D3(BJ) single points of the two unrelaxed fragments, in the DFT code (7 atoms): 19 s on 4 vCPUs (AMD EPYC)."]}